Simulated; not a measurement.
{"formula": "Y(TeO3)F", "space_group": "P2_1/m", "property": "band gap", "method": {"name": "HSE06, without phonons or spin–orbit coupling, but for the values that name the coupling", "program": "dft", "known_error": "In our tests on crystals other than halides to which it gave 4 to 6 eV, HSE06 missed 14 measured band gaps by 0.4 eV on average, nearly always too narrow, and 28 edges of absorption by as much, either way."}, "notes": ["HSE06's band edges were sought on its k-mesh, at points where the ground state's bands lie at or near their edges, and where its own levels pointed to a narrower gap. So a place that symmetry doesn't fix is usually taken from those bands, and is only rough.", "The change that spin–orbit coupling makes to the gap is from HSE06 made self-consistent with it.", "Coordinates of k are in the reciprocal axes of the conventional cell."], "structure": {"cell": {"a": 4.41, "b": 7.089, "c": 6.786, "beta": 93.32}, "sites": [["Y", "2e", 0.0398, 0.25, 0.1215], ["Te", "2e", 0.79, 0.25, 0.6444], ["O", "2e", 0.0749, 0.25, 0.4563], ["O", "4f", 0.0482, 0.5681, 0.1777], ["F", "2e", 0.5379, 0.25, 0.126]], "relaxed_in": "r²SCAN", "starting_structure": "a calculated one, made by putting other elements into a structure from the Materials Project or the Crystallography Open Database and relaxing it with the learned potential PET-OMat"}, "values": {"band_gap_eV": 4.54, "gap_type": "indirect", "valence_top_at": "near k = (0.5, 0.29, 0)", "conduction_bottom_at": "zone-boundary point k = (0.5, 0, −0.5)", "least_direct_gap_eV": 4.61, "least_direct_gap_at": "zone-boundary point k = (0.5, 0, −0.5)", "band_gap_with_spin_orbit_eV": 4.53, "least_direct_gap_with_spin_orbit_eV": 4.6}, "ground_state": {"method": "r²SCAN", "program": "dft", "energy_above_hull_meV_per_atom": 26, "band_gap_eV": 3.63, "band_gap_with_spin_orbit_eV": 3.62, "magnetic_order": "none"}, "run_times": {"this_property": ["HSE06 single point with band energies (12 atoms, 24 k-points, bands at 3 k-points): 10 s on 16 vCPUs (AMD EPYC).", "HSE06 single point with band energies (12 atoms, 20 k-points, bands at 2 k-points): 10 s on 16 vCPUs (AMD EPYC).", "HSE06+SOC single point with band energies (12 atoms, 20 k-points, bands at 2 k-points): 58 s on 16 vCPUs (AMD EPYC).", "Together these used 21 vCPU-minutes."]}}